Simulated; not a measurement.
{"formula": "PuSF", "space_group": "P4/nmm", "property": "magnetic ground state among collinear orders", "method": {"name": "r²SCAN", "program": "dft", "known_error": "On compounds of Ce, Yb and the actinides in our tests, it told rightly whether a magnet has a net moment or is an antiferromagnet in 29 of 41, and gave moments to 30 of 43 that have no magnetic order."}, "notes": ["The moments are spins alone, and a site's is that within a sphere whose radius is about 0.4 of its atom's shortest bond.", "The values with spin–orbit coupling rest on a further run, with no atom moved and the spins started along c. All the others leave it out. A small change in an actinide's spin doesn't show that the coupling matters little.", "The polarisation is averaged over about 0.1 eV.", "A partly filled 5f shell has several states in r²SCAN, and a calculation can end in one that is up to 0.1 eV per atom above the lowest, with another gap and another ranking of the magnetic orders.", "The moments on plutonium are the spins alone, without the orbital moment, which opposes the spin and is usually as large or larger. The real moments on plutonium, and their order, may be quite different, or they may vanish. With five 5f electrons plutonium's real moment is about 1 μB at most, and with six it is zero, so a larger spin here doesn't mean a larger real moment.", "Without a U, r²SCAN can turn an insulating oxide or halide with moments into a metal.", "r²SCAN can give a metal moments that are too large, or that the real one lacks, and can choose the wrong order."], "caution": "Some of these results are doubtful; see the notes after them.", "values": {"magnetic_order": "ferromagnetic", "kind_of_order_is_decided_in_this_method": false, "net_moment_μB_per_formula_unit": 5.0, "magnetisation_T": 1.1, "site_moments_μB": {"Pu": 4.57, "S": -0.07}, "spin_polarisation_at_fermi_level_percent": 100, "whole_band_gap_of_the_insulating_spin_eV": 2.3, "with_spin_orbit": {"sizes_of_spin_moments_μB": {"Pu": 4.42}, "net_spin_moment_μB_per_formula_unit": 4.87}, "without_it_on_the_same_k_points": {"sizes_of_spin_moments_μB": {"Pu": 4.57}, "net_spin_moment_μB_per_formula_unit": 5.0}, "list_of_orders": [{"order": "parallel spins", "energy_meV_per_magnetic_atom": 0}, {"order": "spins opposed in none of the Pu–Pu pairs at 3.91 Å, all at 4.25 Å, none at 4.61 Å, none at 5.53 Å and all at 6.91 Å", "energy_meV_per_magnetic_atom": 0.7}, {"order": "spins opposed in half of the Pu–Pu pairs at 3.91 Å, 3/4 at 4.25 Å, 3/4 at 4.61 Å, half at 5.53 Å and none at 6.91 Å", "energy_meV_per_magnetic_atom": 7.3}, {"order": "spins opposed in none of the Pu–Pu pairs at 3.91 Å, none at 4.25 Å, all at 4.61 Å, none at 5.53 Å and all at 6.91 Å", "energy_meV_per_magnetic_atom": 9.2}, {"order": "spins opposed in half of the Pu–Pu pairs at 3.91 Å, half at 4.25 Å, half at 4.61 Å, all at 5.53 Å and all at 6.91 Å", "energy_meV_per_magnetic_atom": 12.2}]}, "structure": {"origin_choice": 2, "cell": {"a": 3.913, "c": 6.913}, "sites": [["Pu", "2c", 0.25, 0.25, 0.2336], ["S", "2c", 0.25, 0.25, 0.6466], ["F", "2a", 0.75, 0.25, 0]], "relaxed_in": "r²SCAN", "starting_structure": "a calculated one from the Alexandria database"}, "ground_state": {"method": "r²SCAN", "program": "dft", "energy_above_hull_meV_per_atom": 0}, "notes_on_the_results": {"notes": ["By their coarse meshes of k-points, the list's energies can be several meV off.", "The magnetic order is undecided, since the lowest states are too close to rank with confidence. One of them has opposed spins and no net moment, and the values are for another. The pairs that S bridges at over 140° are Pu–S–Pu at 5.53 Å (147°).", "This is the lowest state found from nine collinear starts. The list's distances and energies, per Pu, are from rougher runs with fewer k-points, on the structure relaxed from parallel spins. With the full k-points, and relaxed only where that promised a gain, the best other state lies 0.7 meV per Pu higher. The list leaves out further states, from +10.2 up.", "It is a half-metal, with its gap in the minority spin. r²SCAN puts the filled 5f levels of plutonium too high and the empty ones too low, which can close a gap, and then makes its magnetic order and spin polarisation unreliable.", "Spin–orbit coupling takes the ground state's density of states at the Fermi level from 0.18 to 0.55 per eV per atom. So large a change may come from a sharp peak, and is then unreliable."]}}